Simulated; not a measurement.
{"formula": "MnCrF4", "space_group": "P2_1/c", "property": "electric field gradients and quadrupole couplings", "method": {"name": "r²SCAN+U (U = 1.7 eV on Mn and 1 eV on Cr)", "program": "dft", "known_error": "In our tests on 74 crystals, none a known magnet or with a U, 83 quadrupole couplings lay typically 10% from the measured ones, but small ones can be far off, and in four salts with nearly degenerate d orbitals Fe's Mössbauer splittings were mostly 1.6 to 3 times too large."}, "notes": ["The gradients are for atoms at rest. Vzz is the tensor's principal value of largest size. A coupling is the size of eQVzz/h, for the isotope's tabulated quadrupole moment Q (Stone, IAEA, INDC(NDS)-0833, 2021). A site's number counts its element's sites in the structure's order.", "The gradients are those of the magnetic state, whose order, uneven filling of the orbitals or slight distortion can give a site a gradient or an asymmetry that the structure's symmetry forbids. Where it makes a site's atoms differ, the largest is given. An NQR line leaves out the hyperfine field of that order, which would split it.", "The remaining notes are on the crystal's structure and ground state.", "In our tests on five chlorides and bromides, the gap in r²SCAN with a U was up to 1.5 eV too narrow. We have tested no fluoride, whose gap may be several eV too narrow.", "r²SCAN+U can choose the wrong magnetic order, or give one to a crystal that really has none."], "caution": "Some of these results are doubtful; see the notes after them.", "structure": {"cell": {"a": 5.697, "b": 4.83, "c": 6.037, "beta": 109.39}, "sites": [["Mn", "2a", 0, 0, 0], ["Cr", "2d", 0.5, 0, 0.5], ["F", "4e", 0.1633, 0.186, 0.3437], ["F", "4e", 0.3364, 0.7068, 0.6189]], "relaxed_in": "r²SCAN+U (U = 1.7 eV on Mn and 1 eV on Cr)", "starting_structure": "a calculated one from the Alexandria database"}, "values": {"sites": {"Mn": {"Vzz_1e21_V_per_m2": -3.44, "asymmetry": 0.49, "Vzz_axis": "at 14° to its shortest bond (to F)", "isotope": "55Mn", "quadrupole_coupling_size_MHz": 27.4, "highest_NQR_line_MHz": 7.89}, "Cr": {"Vzz_1e21_V_per_m2": -4.73, "asymmetry": 0.05, "isotope": "53Cr", "quadrupole_coupling_size_MHz": 17.2, "highest_NQR_line_MHz": 8.58}, "F1": {"Vzz_1e21_V_per_m2": -6.39, "asymmetry": 0.29}, "F2": {"Vzz_1e21_V_per_m2": 6.31, "asymmetry": 0.82}}}, "ground_state": {"method": "r²SCAN+U", "program": "dft", "energy_above_hull_meV_per_atom": 15, "magnetic_order": "antiferromagnetic"}, "notes_on_the_results": {"notes": ["By Löwdin's projections, Mn's d orbitals hold 5.18 electrons, and dxy + dx²−y² − (dxz + dyz)/2 − dz² is −0.02, with z along the axis of Vzz. These counts move charge from anions to cations, so they compare only between sites with like neighbours, and to about 0.03 electron. A positive imbalance makes Vzz more positive, but uneven p orbitals, which aren't counted, often outweigh it.", "Where the asymmetry is near 1, Vzz's sign and axis say little.", "The remaining notes are on the crystal's structure and ground state.", "The lowest calculated mixture of competing phases rests on the fitted energy of Cr, with which that metal's compounds are usually off by 0.1 eV for each of its atoms, and seldom by over 0.3. Alloys and other metal-rich compounds of Cr are left out in r²SCAN+U, and one of them might lower the mixture.", "The electrons with a U may settle in several states, and this is the lowest that a search found in this cell."]}, "run_times": {"this_property": ["r²SCAN+U single point with electric field gradients (12 atoms, 240 k-points, spin-polarised): 34 s on 16 vCPUs (AMD EPYC).", "r²SCAN+U single point (12 atoms, 240 k-points, spin-polarised): 41 s on 16 vCPUs (AMD EPYC).", "Together these used 20 vCPU-minutes."]}}